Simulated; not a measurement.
{"formula": "CoBr2", "space_group": "P-3m1", "property": "the elastic constants, and the bulk, shear and Young's moduli", "method": {"name": "small strains, starting from the crystal as relaxed in PBE+U (U = 3.32 eV on Co)", "program": "our DFT code", "run_in": "PBE+U", "as_run": ["Our DFT code strained the relaxed crystal, in PBE+U."], "by_quantity": ["elastic constant C₁₁, elastic constant C₁₂, elastic constant C₁₃, elastic constant C₃₃, elastic constant C₄₄, elastic constant C₆₆: PBE+U; from a calculation that gave no moduli"], "in_general": "The cell is strained slightly along each independent direction, its atoms are relaxed, and the elastic constants are read from the stresses, in the ground state's own method and magnetic order. The moduli are Hill's means for a dense polycrystal at 0 K. They say how a perfect crystal gives at first, and nothing of when it yields or breaks. Our DFT code, VASP or ABINIT gives the forces and stresses, and our own scripts fit the constants to them. Outside our DFT code they also relax the atoms, and they correct VASP's stress for its cutoff."}, "notes": ["Our DFT code strained the relaxed crystal, in PBE+U."], "values": {"bulk_modulus_in_GPa": null, "shear_modulus_in_GPa": null, "Young's_modulus_in_GPa": null}, "structure": {"cell": {"a": 3.804, "c": 7.127}, "sites": [["Co", "1a", 0, 0, 0], ["Br", "2d", "1/3", "2/3", 0.2009]], "relaxed_in": "PBE+U (U = 3.32 eV on Co)", "starting_structure": "a calculated one from the Materials Project"}, "notes_on_the_results": {"notes": ["Elastic constants in GPa (atoms relaxed under strains of about 1%, x along a and y in the plane of a and b, averaged over magnetic domains): C₁₁ = 52.5, C₁₂ = 17.0, C₁₃ = 0.6, C₃₃ = 1.7, C₄₄ = 0.2, C₁₄ = −0.1.", "Hill's mean would give a bulk modulus of 8.8 GPa and a shear modulus of 5.0 GPa. Those may be far off, and don't count as results, since the strain ε₄ costs too little to tell whether the crystal is mechanically stable. With a U, this softness can come from the order of the orbitals, which a strain may turn, and needn't hold in the real crystal."]}, "run_times": {"this_calculation": ["Our DFT code, PBE+U relaxation in a fixed cell for the elastic constants, 9 runs (12 atoms, 48 k-points, spin-polarised): from 13 s (3 steps) to 54 s (5 steps) on 16 vCPUs, summing to 4.9 min."]}}